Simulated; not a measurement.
{"property": "binding energies and charge levels of a defect pair", "host": "wurtzite AlN", "formula": "AlN", "space_group": "P6_3mc", "defect": "Ca on a site of Al next to an interstitial H", "symbol": "Ca_Al–H_i", "method": "The defects' values and the gaps are calculated by DFT, and not measured. The main ones are the hybrid HSE06's, with PBE0's and r²SCAN's beside them where those were obtained. The program is the DFT code, a plane-wave PAW code, at 420 eV, with one mean-value k-point in each supercell. In every functional the cell is held at r²SCAN's lattice, and the host's sites and the distances between them are r²SCAN's. At each charge r²SCAN relaxed many starts in the small cell (sites, bonds made or broken, spins and random moves), and the best of those in the main cell. HSE06 then relaxed the best few at the charges that might be stable, with further starts where a carrier might settle on one atom. PBE0, whose gap is wider, relaxed HSE06's lowest states again. Charged cells have Kumagai and Oba's correction (Phys. Rev. B 89, 195205), by our own code, with the static permittivity. Band edges are the perfect crystal's in the same functional, a hybrid's from a coarse mesh plus r²SCAN's change to a fine one, and they aren't shifted to the measured gap. As a check of the size, r²SCAN's lowest structures were relaxed again in the large cell. There is no spin–orbit coupling, dispersion term or vibrational energy. Each run's spin is collinear and fixed. Open shells with no net spin were tried only on dangling bonds in a covalent crystal, or where some moments had turned over by themselves. Holes on separate anions were mostly tried only with parallel spins, so their net spin is undecided.", "known_error": "Against 60 measured levels of pairs, most of them in Si and none a deep one in an oxide, this method's HSE06 missed by 0.09 eV on average and by at most 0.42, so close levels or spins may be in the wrong order, and 14 of the 60 came out metastable or at or beyond a band's edge. Against 18 measured binding energies HSE06 missed by 0.21 eV on average and by at most 0.74, nearly always binding too strongly. Other functionals' values weren't checked against measurements. Levels in wide-gap oxides and nitrides are probably less sure, since they move with the share of exact exchange. The large cell moved about 95% of r²SCAN's levels and bindings by 0.09 eV or less, though it tends to move a layered host's further. Searching 61 defects again, with three times the random moves, found a lower state in HSE06 for 5 of them, by 0.2 to 0.5 eV, and at 7 of 183 stable charges.", "definitions": "The two parts are nearest neighbours of their kinds of site, and an interstitial lies beside its partner or on an atom beside it. A binding energy is the separate parts' energy less the pair's, so it's positive where they attract. At a fixed charge the parts share it in the cheapest way that their counted states allow, which may leave a hole (h⁺) or an electron (e⁻) to the crystal. At a given Fermi level each has its own stable charge, and electrons come and go at that level. A neutral defect is the lowest of its neutral state and its charged ones with their carriers given to the crystal, at the band's edge or self-trapped. Each charge has the lowest sites, shape and spin that were found for it, so a level may join states on unlike sites. Levels are thermodynamic. Stable charges, structures and unlabelled values are HSE06's. A level at or just beyond an edge is of a localised state, and may lie inside the real gap, above all where HSE06's is too narrow. Another functional's values are for the same charges, from its own valence band, and may lie outside its own gap. They're left out where no such state was obtained in it, or its lowest isn't counted. A state isn't counted if a carrier has over 30% of its weight spread on the far half of the atoms, so shallow, hydrogen-like levels are missing, and such a donor or acceptor shows as charged across the gap. Nor is one in which the host breaks down at an extreme charge, by joining its anions with more holes than the parts bring or by further atoms leaving their sites, though most that have a milder charge's shape do count, as do most pairs with v_O at +2. Such states weren't searched in full. A state's energy is its cell's less the perfect cell's, with its electrons exchanged at the valence band's top and no reservoir for its atoms. Its nearest atoms are in Å from its middle. An atom's moment is the spin in its share of the cell, which can be a neighbour's dangling bond's. A small v is a vacancy.", "notes_with_values_in_HSE06_unless_they_name_another_method": [], "band_gap_eV": {"HSE06": 5.6, "PBE0": 6.32, "r2SCAN": 4.88}, "binding_energies": {"at_fixed_charge": [{"reaction": "Ca_Al(0) + H_i(+1) → Ca_Al–H_i(+1)", "binding_eV": {"HSE06": 1.1, "PBE0": 1.1, "r2SCAN": 1.08, "r2SCAN_in_the_large_cell": 1.1}}, {"reaction": "Ca_Al(-1) + H_i(+1) → Ca_Al–H_i(0)", "binding_eV": {"HSE06": 1.63, "PBE0": 1.63, "r2SCAN": 1.63, "r2SCAN_in_the_large_cell": 1.61}}, {"reaction": "Ca_Al(-1) + H_i(-1) → Ca_Al–H_i(-2)", "binding_eV": {"HSE06": -0.25, "PBE0": -0.25, "r2SCAN": -0.25, "r2SCAN_in_the_large_cell": -0.23}}], "by_fermi_level_in_HSE06": [{"fermi_level": "the valence band's top", "reaction": "Ca_Al(+1) + H_i(+1) + e⁻ → Ca_Al–H_i(+1)", "binding_eV": {"HSE06": 0.63}}, {"fermi_level": "mid-gap", "reaction": "Ca_Al(-1) + H_i(+1) → Ca_Al–H_i(0)", "binding_eV": {"HSE06": 1.63}}, {"fermi_level": "the conduction band's bottom", "reaction": "Ca_Al(-1) + H_i(-1) → Ca_Al–H_i(-2)", "binding_eV": {"HSE06": -0.25}}], "between_neutral_defects_in_HSE06": {"binding_eV": {"HSE06": 4.68}, "with_their_carriers_in_the_crystal": []}}, "stable_charges_in_HSE06": [1, 0, -2], "charge_transition_levels": [{"transition": "(+1/0)", "above_valence_band_eV": {"HSE06": 0.49, "PBE0": 0.87, "r2SCAN": 0.04, "r2SCAN_in_the_large_cell": 0.07}, "below_conduction_band_in_HSE06_eV": 5.11}, {"transition": "(0/-2)", "above_valence_band_eV": {"HSE06": 4.17, "PBE0": 4.55, "r2SCAN": 3.55, "r2SCAN_in_the_large_cell": 3.54}, "below_conduction_band_in_HSE06_eV": 1.43}], "levels_of_metastable_charges_between": [{"transition": "(0/-1)", "above_valence_band_eV": {"HSE06": 5.51, "r2SCAN": 4.76}, "below_conduction_band_in_HSE06_eV": 0.09}, {"transition": "(-1/-2)", "above_valence_band_eV": {"HSE06": 2.84, "r2SCAN": 2.34}, "below_conduction_band_in_HSE06_eV": 2.76}], "parts_alone": {"Ca_Al": {"stable_charges_in_HSE06": [1, 0, -1], "charge_transition_levels": [{"transition": "(+1/0)", "above_valence_band_eV": {"HSE06": 0.46, "PBE0": 0.83, "r2SCAN": 0.04, "r2SCAN_in_the_large_cell": 0.06}, "below_conduction_band_in_HSE06_eV": 5.14}, {"transition": "(0/-1)", "above_valence_band_eV": {"HSE06": 1.03, "PBE0": 1.4, "r2SCAN": 0.59, "r2SCAN_in_the_large_cell": 0.57}, "below_conduction_band_in_HSE06_eV": 4.57}]}, "H_i": {"stable_charges_in_HSE06": [1, -1], "charge_transition_levels": [{"transition": "(+1/-1)", "above_valence_band_eV": {"HSE06": 3.23, "PBE0": 3.61, "r2SCAN": 2.62, "r2SCAN_in_the_large_cell": 2.62}, "below_conduction_band_in_HSE06_eV": 2.37}], "levels_of_metastable_charges_between": [{"transition": "(+1/0)", "above_valence_band_eV": {"HSE06": 4.07, "r2SCAN": 3.36}, "below_conduction_band_in_HSE06_eV": 1.53}, {"transition": "(0/-1)", "above_valence_band_eV": {"HSE06": 2.39, "r2SCAN": 1.87}, "below_conduction_band_in_HSE06_eV": 3.2}]}}, "states": [{"method": "HSE06", "charge": 3, "stable_for_fermi_levels_eV": null, "net_spin_μB": 1, "structure": "One Ca lies on a 4-fold site of Al, with 5 N at 2.20 to 2.82 Å. One H lies between the sites, with 1 N at 1.03 Å. Those two atoms are 3.23 Å apart. Its largest moments, in μB, are -0.73 on N, 0.73 on N and 0.69 on N. With opposed moments it may be a broken-symmetry stand-in, in which case the true spin state and the gaps to other spins may differ.", "energy_eV": {"HSE06": -1292.211}, "of_which_Kumagai_Oba_correction_eV": 1.986}, {"method": "HSE06", "charge": 2, "stable_for_fermi_levels_eV": null, "net_spin_μB": 2, "structure": "One Ca lies on a 4-fold site of Al, with 5 N at 2.22 to 2.80 Å. One H lies between the sites, with 1 N at 1.02 Å. Those two atoms are 3.24 Å apart. Its largest moments, in μB, are 0.75 on N, 0.74 on N and 0.11 on Ca.", "energy_eV": {"HSE06": -1292.826}, "of_which_Kumagai_Oba_correction_eV": 0.943}, {"method": "HSE06", "charge": 1, "stable_for_fermi_levels_eV": [0.0, 0.49], "net_spin_μB": 1, "structure": "One Ca lies on a 4-fold site of Al, with 5 N at 2.17 to 2.86 Å. One H lies between the sites, with 1 N at 1.02 Å. Those two atoms are 3.25 Å apart. Its largest moments, in μB, are 0.75 on N.", "energy_eV": {"HSE06": -1292.861}, "of_which_Kumagai_Oba_correction_eV": 0.289, "nearest_atoms": ["Ca -1.37 -0.75 0.46", "H 1.37 0.75 -0.46", "N 0.52 0.27 -0.15", "Al 1.83 -0.90 0.65", "Al 0.19 2.00 0.65", "Al 0.20 0.08 -2.07", "N 3.31 0.06 0.00", "N 1.75 2.79 0.01", "N -1.38 -2.86 -0.06", "N -1.38 -0.82 2.68", "N -3.28 0.26 -0.13", "Al 3.30 1.87 0.61", "Al 3.30 0.05 -1.92", "Al 1.73 2.78 -1.91", "N 1.74 -0.85 -2.52", "N 0.17 1.89 -2.52"], "next_state_found": {"method": "HSE06", "higher_by_eV": {"HSE06": 0.06}, "net_spin_μB": 1, "structure": "One Ca lies on a 4-fold site of Al, with 4 N at 2.17 to 2.30 Å. One H lies between the sites, with 1 N at 1.02 Å. Those two atoms are 3.24 Å apart. Its largest moments, in μB, are 0.72 on N."}}, {"method": "HSE06", "charge": 0, "stable_for_fermi_levels_eV": [0.49, 4.17], "net_spin_μB": 0, "structure": "One Ca lies on a 4-fold site of Al, with 5 N at 2.18 to 2.94 Å. One H lies between the sites, with 1 N at 1.02 Å. Those two atoms are 3.25 Å apart.", "energy_eV": {"HSE06": -1292.368}, "of_which_Kumagai_Oba_correction_eV": 0, "nearest_atoms": ["Ca -1.34 -0.78 0.49", "H 1.34 0.78 -0.49", "N 0.50 0.29 -0.18", "Al 1.79 -0.88 0.62", "Al 0.13 2.01 0.62", "N 3.26 0.07 -0.02", "Al 0.14 0.09 -2.08", "N 1.71 2.80 -0.01", "N -3.20 0.21 -0.09", "N -1.43 -2.88 -0.10", "N -1.42 -0.82 2.73", "Al 3.26 1.88 0.59", "Al 1.68 2.79 -1.93", "Al 3.25 0.06 -1.93", "N 1.70 -0.84 -2.54", "N 0.12 1.90 -2.54"]}, {"method": "HSE06", "charge": -1, "stable_for_fermi_levels_eV": null, "net_spin_μB": 1, "structure": "One Ca lies on a 4-fold site of Al, with 4 N at 2.19 to 2.24 Å and 1 H at 2.27 Å. One H lies between the sites, with 3 Al at 2.00 to 2.10 Å, 4 N at 2.13 to 2.29 Å and 1 Ca at 2.27 Å. Those two atoms are 2.27 Å apart. Its largest moments, in μB, are 0.50 on H, 0.11 on N and 0.11 on N.", "energy_eV": {"HSE06": -1286.857}, "of_which_Kumagai_Oba_correction_eV": 0.11}, {"method": "HSE06", "charge": -2, "stable_for_fermi_levels_eV": [4.17, 5.6], "net_spin_μB": 0, "structure": "One Ca lies on a 4-fold site of Al, with 4 N at 2.20 to 2.27 Å and 1 H at 2.38 Å. One H lies between the sites, with 3 Al at 1.80 to 1.81 Å. Those two atoms are 2.38 Å apart.", "energy_eV": {"HSE06": -1284.021}, "of_which_Kumagai_Oba_correction_eV": 0.614, "nearest_atoms": ["Ca -0.73 0.42 0.85", "H 0.73 -0.42 -0.85", "Al -0.68 -1.33 -1.51", "Al 0.82 1.26 -1.51", "Al 2.19 -1.26 -1.49", "N 1.07 1.57 0.31", "N -0.82 -1.71 0.31", "N -2.57 1.50 0.27", "N -0.87 0.51 -2.14", "N -0.78 0.46 3.11", "N 2.35 -1.35 0.44", "N 2.40 0.48 -2.21", "N 0.79 -2.32 -2.21", "Al 2.38 0.49 0.96", "Al 0.77 -2.31 0.95"], "next_state_found": {"method": "HSE06", "higher_by_eV": {"HSE06": 0.06}, "net_spin_μB": 0, "structure": "One H lies between the sites, with 2 Al at 1.74 Å and 1 Ca at 1.96 Å. One Ca lies on a 4-fold site of Al, with 1 H at 1.96 Å and 4 N at 2.22 to 2.29 Å. Those two atoms are 1.96 Å apart."}}], "search": {"charges_tried": [-4, -3, -2, -1, 0, 1, 2, 3, 4], "r2SCAN_relaxations_in_the_small_cell": 522, "r2SCAN_relaxations_in_the_main_cell": 50, "HSE06_relaxations": 19}, "host_crystal": {"lattice": "relaxed in r²SCAN", "primitive_cell_Å": ["3.1066 0.0000 0.0000", "-1.5533 2.6904 0.0000", "0.0000 0.0000 4.9785"], "atoms_Å": ["Al 0.0000 1.7936 0.0010", "Al 1.5533 0.8968 2.4902", "N 0.0000 1.7936 1.9008", "N 1.5533 0.8968 4.3900"], "static_permittivity_in_r2SCAN_xx_yy_zz": [7.7, 7.7, 9.1], "supercells": {"small": {"atoms": 72, "nearest_image_Å": 9.6}, "main": {"atoms": 160, "nearest_image_Å": 12.4, "matrix": [[-4, 0, 0], [1, -2, 2], [2, 5, 0]], "k_point": [0.188, 0.145, 0.25]}, "large": {"atoms": 320, "nearest_image_Å": 15.9}}}, "run_times": ["search of many r²SCAN relaxations, four at a time, in the small cell, 13 runs (72 to 73 atoms): 439 to 1,302 s each on 16 vCPUs (AMD EPYC).", "r²SCAN relaxation, in the main cell, 51 runs: 26 to 175 s each on 8 vCPUs (AMD EPYC).", "HSE06 band edges, in the primitive cell (4 atoms): 8 s on 32 vCPUs (AMD EPYC).", "r²SCAN band edges, in the primitive cell, 2 runs (4 atoms): 6 to 10 s each on 32 vCPUs (AMD EPYC).", "HSE06 relaxation, in the main cell, 20 runs: 5 to 13 s each on one H100.", "r²SCAN relaxation, in the large cell: 29 s on 32 vCPUs (AMD EPYC).", "r²SCAN relaxation, in the large cell, 4 runs: 5 to 8 s each on one H100.", "PBE0 relaxation, in the main cell, 5 runs: 4 to 7 s each on one H100.", "PBE0 band edges, in the primitive cell (4 atoms): 9 s on 32 vCPUs (AMD EPYC)."]}